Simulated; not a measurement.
{"formula": "Sr2Au4Ga3Sb", "space_group": "P-4m2", "property": "orbital make-up of the electronic states", "method": {"name": "r²SCAN, with Löwdin's projections of the states", "program": "our DFT code", "known_error": "In our tests on 61 crystals, our DFT code and VASP agreed within 0.05 eV on a centre and 1 point on a share nine times in ten, but another choice of orbitals often changes a share by 10 to 60% of itself, and typically moves a centre by 0.1 eV, or by 0.3 for an early metal's d and 0.7 for a metal's p."}, "notes": ["Our DFT code projects the states on free atoms' orbitals, made orthogonal by Löwdin's method, and our own script averages over energy, so counts and shares are approximate.", "A shell's centre is the mean energy of the middle 80% of its filled states, over all its element's atoms, and its marks are the means around their 10% and 90% points. Its count includes its share of the bonds, so a formally empty shell has one too.", "Energies are from the Fermi level, and states are counted down to −12 eV, or −17 for Ga 4s, Ga 4p, Sb 5s and Sb 5p. A shell may have gaps between its marks, so its centre is a mean and needn't be a level. Weight in a distant band can pull a mark far out, and the centre too.", "Densities of states are of both spins, and are converged to about 5%, except beside narrow peaks and in dips. Those at the Fermi level are averaged over about 0.1 eV, so beside a steep edge they take in its tail.", "The rest of the states lies in shells that aren't named, such as most elements' outer s, or in no orbital, as between the atoms. Most metals' empty p shells aren't projected on, so their neighbours' counts and shares take in part of that weight.", "The empty d shell of Sr is projected on for the shares, and not for the counts.", "The d shell of Sr is wide enough to take in part of the neighbours' states, so its weight at the Fermi level can be too high.", "These states are calculated without spin–orbit coupling, which would split Au 5d and Sb 5p."], "values": {"filled_shells": {"Au 5d": {"electrons_per_atom": 9.6, "centre_eV": -5.08, "lower_mark_eV": -6.2, "upper_mark_eV": -3.8}, "Ga 4s": {"electrons_per_atom": 1.5, "centre_eV": -6.29, "lower_mark_eV": -8.8, "upper_mark_eV": -1.5}, "Ga 4p": {"electrons_per_atom": 2.5, "centre_eV": -3.08, "lower_mark_eV": -6.7, "upper_mark_eV": -0.4}, "Sb 5s": {"electrons_per_atom": 1.7, "centre_eV": -9.66, "lower_mark_eV": -11.3, "upper_mark_eV": -3.1}, "Sb 5p": {"electrons_per_atom": 3.7, "centre_eV": -3.56, "lower_mark_eV": -7.0, "upper_mark_eV": -0.8}}, "states_at_the_fermi_level_per_eV_per_atom": 0.43, "mean_states_per_eV_per_atom_in_ranges_from_the_fermi_level": {"−1.5 to 0 eV": 0.37, "−0.3 to 0 eV": 0.43, "0 to 0.3 eV": 0.47, "0 to 1.5 eV": 0.35}, "shares_at_the_fermi_level_percent": {"Ga 4p": 39, "Sr 4d": 21, "Au 5d": 11, "Sb 5p": 9, "Ga 4s": 7, "Sb 5s": 2, "the rest": 12}, "states_at_the_fermi_level_per_eV_per_atom_of_its_element": {"Sr 4d": 0.45, "Au 5d": 0.11, "Ga 4s": 0.098, "Ga 4p": 0.56, "Sb 5s": 0.092, "Sb 5p": 0.39}}, "structure": {"cell": {"a": 4.578, "c": 10.741}, "sites": [["Sr", "2g", 0, 0.5, 0.2418], ["Au", "1a", 0, 0, 0], ["Au", "1b", 0.5, 0.5, 0], ["Au", "2g", 0, 0.5, 0.6478], ["Ga", "1c", 0.5, 0.5, 0.5], ["Ga", "2g", 0, 0.5, 0.8833], ["Sb", "1d", 0, 0, 0.5]], "relaxed_in": "r²SCAN", "starting_structure": "a calculated one from the Alexandria database"}, "ground_state": {"method": "r²SCAN", "program": "our DFT code", "energy_above_hull_meV_per_atom": 63, "magnetic_order": "none"}, "notes_on_the_results": {"notes": ["Within 1.5 eV of the Fermi level the density of states, per eV and atom and averaged over about 0.1 eV, is highest (0.49) at +0.10 eV. Within 1.5 eV of the Fermi level it is lowest (0.26) at +1.25 eV."]}, "run_times": {"this_property": ["Our DFT code, r²SCAN single point with density of states, 2 runs (10 atoms, 256 k-points, 1,176-point k-mesh for the density of states): 38 to 60 s each on 16 vCPUs.", "Of these, the runs added for the analysis of the shells (methods run: r²SCAN) used 16 vCPU-minutes.", "Of these, the runs added for the analysis of the Fermi level (methods run: r²SCAN) used 10 vCPU-minutes.", "A calculation may also rest on runs that weren't added for it."]}}